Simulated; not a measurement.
{"formula": "TiMo2", "space_group": "I4/mmm", "property": "electric field gradients and quadrupole couplings", "method": {"name": "r²SCAN", "program": "dft", "known_error": "In our tests on 74 crystals, 83 quadrupole couplings of various elements lay typically 10% from the measured ones, and within 25% four times in five, though small ones can be far off."}, "notes": ["The gradients are for atoms at rest. Vzz is the tensor's principal value of largest size. A coupling is the size of eQVzz/h, for the isotope's tabulated quadrupole moment Q (Stone, IAEA, INDC(NDS)-0833, 2021)."], "caution": "Some of these results are doubtful; see the notes after them.", "values": {"sites": {"Ti": {"Vzz_1e21_V_per_m2": -0.52, "asymmetry": 0.0, "Vzz_axis": "along c", "isotope": "49Ti", "quadrupole_coupling_size_MHz": 3.11, "highest_NQR_line_MHz": 0.667}, "Mo": {"Vzz_1e21_V_per_m2": 0.04}}}, "structure": {"cell": {"a": 3.136, "c": 9.575}, "sites": [["Ti", "2a", 0, 0, 0], ["Mo", "4e", 0, 0, 0.3264]], "relaxed_in": "r²SCAN", "starting_structure": "a calculated one from the Open Quantum Materials Database"}, "ground_state": {"method": "r²SCAN", "program": "dft", "energy_above_hull_meV_per_atom": 0, "magnetic_order": "none"}, "notes_on_the_results": {"notes": ["At Mo, a coarser mesh of k-points may change the gradient by up to a quarter, or by 0.04 × 10²¹ V/m² where it is small.", "At Mo the asymmetry comes out as 0.00, and 95Mo's coupling and highest NQR line as 0.021 and 0.006 MHz. Only Vzz is given as a value, and it shows only that the gradient is near zero, since in a metal so small a one may be mostly the k-mesh's noise."]}, "run_times": {"this_property": ["r²SCAN single point with electric field gradients (3 atoms, 21,600 k-points): 10 s on 16 vCPUs (AMD EPYC).", "r²SCAN single point with electric field gradients (3 atoms, 9,000 k-points): 14 s on 4 vCPUs (AMD EPYC).", "Together these used 3.6 vCPU-minutes."]}}